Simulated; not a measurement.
{"formula": "Ga2Te5", "space_group": "I4/m", "property": "phonon-limited carrier mobility", "of": {"carriers": "electrons"}, "method": {"name": "Iterated Boltzmann equation with all phonons and electron–phonon matrix elements in PBEsol at the structure given, dipoles and quadrupoles included, on bands that our own script fitted to HSE06's, with spin–orbit coupling in the bands but not in the permittivities", "program": "ABINIT 10.8.3, and our DFT code for HSE06's bands", "known_error": "It leaves out defects, dopants and two-phonon scattering, and in our tests on ten mobilities it gave 0.7 to 3.2 times the measured value, and typically 1.7 times."}, "notes": ["The conductivity mass is the harmonic mean over three axes.", "Values without an axis are means over directions.", "The remaining notes are on the crystal's structure and ground state.", "Without spin–orbit coupling, a narrow gap in r²SCAN+rVV10 of a compound of Sb, Te, Hg or Tl can be too wide as well as too narrow."], "caution": "Some of these results are doubtful; see the notes after them.", "values": {"drift_mobility_300K_cm2_per_V_s": 310, "drift_mobility_by_axis_300K_cm2_per_V_s": {"a": 280, "c": 380}, "weighted_mobility_300K_cm2_per_V_s": 140, "diffusion_coefficient_300K_cm2_per_s": 8.0, "momentum_relaxation_time_300K_fs": 40, "acoustic_branches_share_of_resistance_to_nearest_5_percent": null, "conductivity_mass_300K_in_electron_masses": 0.22, "conductivity_mass_by_axis_300K_in_electron_masses": {"a": 0.26, "c": 0.18}, "density_of_states_mass_of_all_valleys_300K_in_electron_masses": 0.59, "effective_density_of_states_300K_1e19_per_cm3": 1.2, "modelled_seebeck_coefficient_at_1e18_per_cm3_300K_microvolt_per_K": -380, "modelled_highest_power_factor_300K_microwatt_per_cm_K2": 17, "electronic_permittivity": 12.9, "static_permittivity": 21.3, "highest_phonon_energy_meV": 29}, "structure": {"cell": {"a": 8.011, "c": 6.86}, "sites": [["Ga", "4d", 0, 0.5, 0.25], ["Te", "2a", 0, 0, 0], ["Te", "8h", 0.1851, 0.33, 0]], "relaxed_in": "r²SCAN+rVV10", "starting_structure": "a calculated one from the Materials Project"}, "ground_state": {"method": "r²SCAN+rVV10", "program": "our DFT code", "energy_above_hull_meV_per_atom": 0, "magnetic_order": "none"}, "notes_on_the_results": {"notes": ["The mobility isn't shown to be converged with the carriers' mesh of wavevectors.", "Of the electrons, 90% lie in four valleys near k = (0.5, 0.5, 0.25) in the cell's reciprocal vectors and 9% in two valleys near k = (0, 0, 0.59) in the cell's reciprocal vectors (54 meV further from the gap). HSE06 can misplace one valley against another by 0.1 eV, which could change the mobility severalfold. The valleys' places and number are PBEsol's.", "The acoustic phonons (the three lowest branches) cause about 5% of the resistance, as found by a run with them alone.", "The permittivities are PBEsol's, with its gap widened by 0.62 eV, as much as HSE06 widens it between PBEsol's edges. 1/ε∞ − 1/ε₀, together with the polar phonons' energy, sets how strongly those of long wavelength scatter. At shorter wavelengths the scattering keeps more of PBEsol's own screening.", "The Seebeck coefficient and the power factor are from a model with these carriers alone, in which the conductivity is a power of the energy, fitted to the Boltzmann equation's solution. The power factor is the highest within the doping that the model covers, at about 10¹⁹ per cm³. The model leaves out scattering by dopants, screening by their carriers, and phonon drag. In our tests on 19 samples of seven crystals, within the doping that it covers, it gave 0.3 to 1.4 times the measured Seebeck coefficients, and typically 0.8 times. It gave 1.2 to 6 times four measured power factors. With a third as many wavevectors the power factor is 8% higher.", "With PBEsol's own bands (conductivity mass 0.21 mₑ) and electronic permittivity (15.6), the mobility would be about 1.5 times as high. With a third as many wavevectors for the carriers, the mobility is 35% higher, so the value isn't converged. That is for the mean. The coarser mesh gives 350 in the basal plane and 580 along c, so the mobility isn't converged in the basal plane. That coarser mesh, or one like it, gave the acoustic phonons' share and the values on PBEsol's own bands, which may be far off, so the share isn't among the values.", "The power factor's model takes all the valleys as one band. Where some lie a little further from the gap, as here, that can leave it too low, by as much as half.", "The remaining notes are on the crystal's structure and ground state.", "Only estimates put some other structures of this formula higher, so one may still be lower. They rest on stored DFT results in our DFT code's r²SCAN, shifted by a fit to the scale of our DFT code's r²SCAN+rVV10. Only the shift depends on structures that a learned potential relaxed."]}, "run_times": {"this_property": ["ABINIT, PBEsol search for band valleys with its ground state (7 atoms, bands with spin–orbit coupling): 56 min on 32 vCPUs (AMD EPYC).", "ABINIT, PBEsol DFPT electron–phonon coupling with its ground state and iterative Boltzmann mobilities (7 atoms, 3×3×3 q-mesh, k-meshes up to 36×36×36 near the band edge, bands with spin–orbit coupling): 8.8 h on 60 vCPUs (AMD EPYC)."]}}